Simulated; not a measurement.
{"formula": "Y2FeAl8", "space_group": "P4/mmm", "property": "plasma frequency and Fermi velocity", "method": {"name": "r²SCAN", "program": "The DFT code and BoltzTraP2 26.3.1", "known_error": "In our tests on 28 metals, its plasma frequencies missed the measured ones by 13% in the median and were mostly too high, most of all in the magnets Fe and FeSn, at 1.7 and 2.6 times the measured."}, "notes": ["BoltzTraP2 interpolated the bands from 918 irreducible k-points. The sums over the Fermi surface are at 300 K, without spin–orbit coupling. The plasma frequency is Drude's, unscreened. All electrons are taken to have one mean free path λ, which isn't calculated. Correlations that make electrons heavier are left out.", "These are the figures of the magnetic order that is given, and can change much with that order.", "The remaining notes are on the crystal's structure and ground state.", "r²SCAN puts the magnetic metals Cr, Fe and Co too low in energy beside many of their compounds, so one that has been made can seem unstable, most of all where that element is among its competing phases.", "r²SCAN can give a metal moments that are too large, or that the real one lacks, and can choose the wrong order."], "structure": {"cell": {"a": 4.221, "c": 11.155}, "sites": [["Y", "2g", 0, 0, 0.3077], ["Fe", "1a", 0, 0, 0], ["Al", "2e", 0, 0.5, 0.5], ["Al", "2h", 0.5, 0.5, 0.308], ["Al", "4i", 0, 0.5, 0.1165]], "relaxed_in": "r²SCAN", "starting_structure": "a calculated one from the Alexandria database"}, "values": {"plasma_frequency_eV": 3.3, "rms_fermi_velocity_1e5_m_per_s": 5.25, "resistivity_times_mean_free_path_1e-16_ohm_m2": 25.4, "lowest_plasma_frequency_eV": 3.15, "highest_plasma_frequency_eV": 3.38, "resistivity_times_mean_free_path_along_best_axis_1e-16_ohm_m2": 24.4, "resistivity_times_mean_free_path_along_worst_axis_1e-16_ohm_m2": 27.6}, "ground_state": {"method": "r²SCAN", "program": "dft", "energy_above_hull_meV_per_atom": 36, "magnetic_order": "antiferromagnetic"}, "notes_on_the_results": {"notes": ["The plasma frequency is 3.38 eV in the ab plane and 3.15 along c, with a root mean square of 3.30. On their own k-mesh, these sums have 0.27 states per eV and atom at the Fermi level.", "The resistivity times λ is 24.4 × 10⁻¹⁶ Ω m² in the ab plane and 27.6 along c, with a harmonic mean of 25.4."]}, "run_times": {"this_property": ["r²SCAN single point with band energies, 10 runs (22 atoms, 243 k-points, spin-polarised): from 17 s (bands at 30 k-points) to 48 s (bands at 320 k-points) on 16 vCPUs (AMD EPYC), summing to 6.2 min.", "BoltzTraP2, band interpolation and Boltzmann transport, 5 runs (22 atoms): from 3 s (14 bands, 30 irreducible k-points) to 10 s (16 bands, 918 irreducible k-points) on 4 vCPUs (Intel Xeon), summing to 28 s.", "Together these used 1.7 vCPU-hours."]}}